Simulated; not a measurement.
{"formula": "BaPbHgO2I2", "space_group": "Cm", "property": "spin–orbit splittings at the band edges", "method": {"name": "r²SCAN with spin–orbit coupling", "program": "dft", "known_error": "In our tests on 11 semiconductors with no atom heavier than tellurium, r²SCAN's split-off energies were typically 5% under the measured ones (in Carrier and Wei, arXiv:cond-mat/0403409), while its gaps are usually too narrow, and its spin splittings have had only one test against measurement (Sakano et al., arXiv:1205.3005)."}, "notes": ["The bands, and so the gap, were made self-consistent with spin–orbit coupling, with no atom moved.", "Coordinates of k are in the reciprocal axes of the conventional cell.", "The remaining notes are on the crystal's structure and ground state.", "The gap in r²SCAN+rVV10 is typically 20 to 30% too narrow, by our tests.", "With spin–orbit coupling a gap in r²SCAN+rVV10 is usually too narrow, so it needn't be nearer the real one than the gap without."], "values": {"r²SCAN_gap_without_the_coupling_eV": 2.83, "r²SCAN_gap_with_the_coupling_eV": 2.26, "valence_top_at": "near k = (1, 0.08, −0.5)", "conduction_bottom_at": "near k = (0, 0.3, 0)", "valence_spin_splitting_meV": 150, "valence_spin_splitting_coefficient_α_eV_Å": 0.82, "conduction_spin_splitting_meV": 630}, "structure": {"cell": {"a": 12.28, "b": 4.249, "c": 8.743, "beta": 123.39}, "sites": [["Ba", "2a", 0, 0, 0], ["Pb", "2a", 0.3866, 0, 0.562], ["Hg", "2a", 0.1844, 0, 0.7523], ["O", "2a", 0.0004, 0, 0.6968], ["O", "2a", 0.3706, 0, 0.8128], ["I", "2a", 0.6148, 0, 0.4078], ["I", "2a", 0.7647, 0, 0.1084]], "relaxed_in": "r²SCAN+rVV10", "starting_structure": "a calculated one from the Open Quantum Materials Database"}, "ground_state": {"method": "r²SCAN+rVV10", "program": "dft", "energy_above_hull_meV_per_atom": 1, "magnetic_order": "none"}, "notes_on_the_results": {"notes": ["Without the coupling, neither edge is a threefold level that lies clear of the other bands, so no split-off energy is given.", "Spins at the valence edge: the band's two branches lie 146 meV apart. The edge lies 0.123 Å⁻¹ from the zone-boundary point k = (1, 0, −0.5), where time reversal makes them meet, and 58 meV higher than the band there. Near that point they part by 2αk, with a linear coefficient α of 0.82 eV Å along [0 1 0], 0.10 roughly along [0 0 1], and next to nothing at right angles to both. The spins keep mostly to one axis, roughly along [1 0 −3]. Their component along it makes up 99% of their squared length, with each direction of k weighted by its splitting squared. Rashba's pattern makes up 42% of the spins' squared length, with the same weights.", "Spins at the conduction edge: the band's two branches lie 628 meV apart, with their spins along [1 0 −2]. The edge is a valley away from the k-points at which time reversal makes them meet, so it has no linear coefficient. Of such points the band comes nearest to the edge at the zone-boundary point k = (0, 0, 0.5), 246 meV higher, near which its branches part by 2αk, with α of 0.78 eV Å along [0 1 0], 0.64 roughly along [3 0 1], and next to nothing at right angles to both."]}, "run_times": {"this_property": ["r²SCAN single point, 2 runs (7 atoms): 14 s (60 k-points) and 25 s (200 k-points) on 4 vCPUs (Intel Xeon).", "r²SCAN single point with band energies, 2 runs (7 atoms, 60 k-points): 16 s (bands at 35 k-points) and 32 s (bands at 107 k-points) on 4 vCPUs (Intel Xeon).", "r²SCAN+SOC single point with band energies (7 atoms, 60 k-points, with a search for the band edges over many further k-points): 40 s on 16 vCPUs (Intel Xeon).", "Together these used 16 vCPU-minutes."]}}